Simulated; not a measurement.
{"formula": "La2Zr2O5Te2", "space_group": "I4/mmm", "property": "refractive index and optical absorption", "method": {"name": "r²SCAN+rVV10 by independent particles, moved to HSE06's gap, without excitons, local fields, phonons or spin–orbit coupling", "program": "dft", "known_error": "In our tests on 54 crystals with direct gaps over 1.2 eV, it missed the refractive index measured below the gap by 3% on average, while Abbe numbers were about a quarter too high, and absorption near the edge was often only half the measured."}, "notes": ["If p, d or f levels of Te form a band edge, spin–orbit coupling mixes them, which can brighten a weak or forbidden transition, though not one that parity forbids, and can shrink the spread between polarisations. r²SCAN+rVV10 misplaces the f levels of La, so the transitions from or to them are unreliable.", "The onsets share the error of HSE06's gap. In our tests on 150 semiconductors to which it gave 1 to 4 eV, HSE06 missed the measured gap by 0.3 eV on average, and was up to about 1 eV too narrow in ionic ones.", "The remaining notes are on the crystal's structure and ground state.", "The gap in r²SCAN+rVV10 is typically 20 to 30% too narrow, by our tests.", "With spin–orbit coupling a gap in r²SCAN+rVV10 is usually too narrow, so it needn't be nearer the real one than the gap without."], "caution": "Some of these results are doubtful; see the notes after them.", "structure": {"cell": {"a": 4.111, "c": 26.722}, "sites": [["La", "4e", 0, 0, 0.3493], ["Zr", "4e", 0, 0, 0.0728], ["O", "2a", 0, 0, 0], ["O", "8g", 0, 0.5, 0.0914], ["Te", "4e", 0, 0, 0.2009]], "relaxed_in": "r²SCAN+rVV10", "starting_structure": "a calculated one from the Alexandria database"}, "values": {"refractive_index_at_long_wavelengths": 2.49, "electronic_permittivity": 6.19, "refractive_index_at_589_nm": 2.72, "refractive_index_at_589_nm_by_polarisation": {"across c": 2.75, "along c": 2.65}, "birefringence_at_long_wavelengths": 0.028, "birefringence_at_589_nm": 0.093, "abbe_number": null, "onset_of_direct_absorption_at_1_per_μm_eV": 2.32, "onset_above_band_gap_eV": 0.59, "onset_of_direct_absorption_at_10_per_μm_eV": 3.33, "direct_absorption_at_589_nm_per_μm": 0.13, "efficiency_of_an_ideal_solar_cell_0.5_μm_thick_by_direct_absorption_percent": 13.2}, "ground_state": {"method": "r²SCAN+rVV10", "program": "dft", "energy_above_hull_meV_per_atom": 99, "magnetic_order": "none"}, "notes_on_the_results": {"notes": ["Every transition is moved up by 0.54 eV, which makes the least direct gap 1.73 eV, as in HSE06. That is also its band gap.", "The transition across r²SCAN+rVV10's least direct gap, at Γ, is weak: its Kane energy 2|p|²/m is 0.04 eV, as a mean over polarisations (0.06 across c and 0.00 along c). That is summed over the 2 transitions within about 0.03 eV of the lowest. The first transition at that point whose mean Kane energy is 1 eV or more lies 0.60 eV higher.", "Direct absorption that is under 1 per μm, but can still matter in a thick piece, begins at the least direct gap of 1.73 eV.", "Some polarisation reaches 1 per μm at 2.31 eV, and at 3.01 eV all of them do, a spread of 0.70 eV. By axis, it is first reached at 2.31 eV across c and 3.01 eV along c.", "Up to 9 eV, the mean ε₂, smoothed by 0.1 eV, has peaks of 7.5 at 4.3 eV and 7.3 at 6.9 eV.", "Light of 589 nm lies above the direct gap, so the index there is the real part of a complex one, which we haven't tested and which can change fast with the wavelength. The mean index rises by 0.1507 from 656 to 486 nm, for an Abbe number of 11.4, which doesn't count, since the crystal absorbs at or near those wavelengths.", "Sunlight (AM1.5G) offers 21.6 mA/cm² above the band gap of 1.73 eV, of which a film 500 nm thick on a mirror, with no reflection at its front, absorbs 10.1. With only the radiative loss of a perfect absorber with that gap, a film's efficiency would be 13.2%.", "Spin–orbit coupling, which is left out, narrows the least direct gap by 0.32 eV, and may move the onsets by as much. The absorption at 589 nm could then be much stronger. A solar cell's efficiency could be far from this one."]}, "run_times": {"this_property": ["HSE06 single point with band energies (11 atoms, 81 k-points, bands at 1 k-point): 17 s on 16 vCPUs (AMD EPYC).", "r²SCAN+rVV10 single point with independent-particle optics (11 atoms, 100 k-points, 50-point k-mesh for the optics, 132 bands, k·p interpolation between the k-points): 50 s on 4 vCPUs (AMD EPYC).", "r²SCAN+rVV10 single point with independent-particle optics (11 atoms, 100 k-points, 1 k-point for the optics, 50 empty bands): 24 s on 4 vCPUs (AMD EPYC).", "Together these used 9.5 vCPU-minutes."]}}